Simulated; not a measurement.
{"formula": "Li4MnNbW2O12", "space_group": "P1", "property": "band gap", "method": {"name": "HSE06, without phonons or spin–orbit coupling, but for the values that name the coupling", "program": "dft", "known_error": "In our tests on 44 magnetic insulators of 3d metals, HSE06 missed the measured gap, mostly an edge of absorption, by 0.7 eV on average, and was usually too wide."}, "notes": ["That is with the moments along c, and is only an estimate, since a magnet's band edges may be other states in the two methods.", "The remaining notes are on the crystal's structure and ground state.", "r²SCAN+U can choose the wrong magnetic order, or give one to a crystal that really has none."], "values": {"band_gap_eV": 2.13, "gap_type": null, "least_direct_gap_eV": null, "band_gap_with_spin_orbit_eV": 2.12, "sizes_of_the_largest_moments_within_atomic_spheres_μB": {"Mn": 3.32}}, "structure": {"cell": {"a": 5.039, "b": 5.364, "c": 7.585, "alpha": 94.9, "beta": 90.83, "gamma": 90}, "sites": [["Li", "1a", 0, 0, 0], ["Li", "1a", 0.0016, 0.0202, 0.4612], ["Li", "1a", 0.5037, 0.4776, -0.0018], ["Li", "1a", 0.512, 0.4661, 0.4726], ["Mn", "1a", 0.5039, 0.0643, 0.1954], ["Nb", "1a", 0.0023, 0.5481, 0.7174], ["W", "1a", 0.015, 0.5703, 0.2133], ["W", "1a", 0.4965, 0.0445, 0.6933], ["O", "1a", 0.1311, 0.5917, 0.4416], ["O", "1a", 0.184, 0.8989, 0.7542], ["O", "1a", 0.2026, 0.2789, 0.1307], ["O", "1a", 0.3021, 0.7675, 0.1294], ["O", "1a", 0.3293, 0.3995, 0.7563], ["O", "1a", 0.3769, 0.1078, 0.465], ["O", "1a", 0.6379, 0.0951, 0.9175], ["O", "1a", 0.6876, 0.7653, 0.6193], ["O", "1a", 0.7048, 0.3843, 0.2434], ["O", "1a", 0.8133, 0.2669, 0.6194], ["O", "1a", 0.8201, 0.88, 0.2412], ["O", "1a", 0.877, 0.5809, 0.9455]], "relaxed_in": "r²SCAN+U (U = 1.7 eV on Mn and 3 eV on W)", "starting_structure": "a calculated one from the Materials Project"}, "ground_state": {"method": "r²SCAN+U", "program": "dft", "energy_above_hull_meV_per_atom": 35, "band_gap_eV": 0.84, "band_gap_with_spin_orbit_eV": 0.83, "magnetic_order": "antiferromagnetic"}, "notes_on_the_results": {"notes": ["Whether the gap is direct is left open, since the calculated cell, of 40 atoms, is nearly 4 copies of a smaller one, whose bands it folds together.", "The gap with spin–orbit coupling is HSE06's, less the 0.01 eV that the coupling takes from the gap in r²SCAN+U on this structure."]}, "run_times": {"this_property": ["HSE06 single point with band energies (40 atoms, 16 k-points, bands at 4 k-points, spin-polarised): 2.6 min on 16 vCPUs (Intel Xeon)."]}}